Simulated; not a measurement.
{"formula": "Cs2YPaS4", "space_group": "P2/m", "property": "magnetic ground state among collinear orders", "method": {"name": "r²SCAN+rVV10", "program": "dft", "known_error": "On compounds of Ce, Yb and the actinides in our tests, it told rightly whether a magnet has a net moment or is an antiferromagnet in 29 of 41, and gave moments to 30 of 43 that have no magnetic order. Its competing phases and elements may have used any of our builds. Put on one zero, their energies agreed within 0.13 meV per atom in nine of ten, but about one magnetic run in fifty ended in another state."}, "notes": ["The moments are spins alone, and a site's is that within a sphere whose radius is about 0.4 of its atom's shortest bond.", "The values with spin–orbit coupling rest on a further run, with no atom moved and the spins started along c. All the others leave it out.", "Few compounds of Pa have been made, so a missing competing phase is likelier than usual.", "A partly filled 5f shell has several states in r²SCAN, and a calculation can end in one that is up to 0.1 eV per atom above the lowest, with another gap and another ranking of the magnetic orders.", "The moments on protactinium are the spins alone, without the orbital moment, which opposes the spin and is usually as large or larger. The real moments on protactinium, and their order, may be quite different, or they may vanish.", "r²SCAN puts the filled 5f levels of protactinium too high and the empty ones too low, which can close a gap.", "r²SCAN+rVV10 can give a metal moments that are too large, or that the real one lacks, and can choose the wrong order."], "caution": "Some of these results are doubtful; see the notes after them.", "values": {"magnetic_order": "antiferromagnetic", "kind_of_order_is_decided_in_this_method": true, "net_moment_μB_per_formula_unit": 0.0, "site_moments_μB": {"Y": [0.05, -0.05], "Pa": [1.2, -1.2]}, "with_spin_orbit": {"sizes_of_spin_moments_μB": {"Pa": 1.1}}, "without_it_on_the_same_k_points": {"sizes_of_spin_moments_μB": {"Pa": 1.21}}, "list_of_orders": [{"order": "the ground state's order (spins opposed in none of the Pa–Pa pairs at 4.06 Å, none at 7.08 Å and all at 8.39 Å)", "energy_meV_per_magnetic_atom": -7.5}, {"order": "spins opposed in none of the Pa–Pa pairs at 4.06 Å, none at 7.08 Å and half at 8.39 Å", "energy_meV_per_magnetic_atom": -1.4}, {"order": "parallel spins", "energy_meV_per_magnetic_atom": 0}, {"order": "spins opposed in none of the Pa–Pa pairs at 4.06 Å, all at 7.08 Å and half at 8.39 Å", "energy_meV_per_magnetic_atom": 3.3}, {"order": "spins opposed in all of the Pa–Pa pairs at 4.06 Å, none at 7.08 Å and none at 8.39 Å", "energy_meV_per_magnetic_atom": 73}]}, "structure": {"cell": {"a": 7.083, "b": 4.056, "c": 8.394, "beta": 106.15}, "sites": [["Cs", "1a", 0, 0, 0], ["Cs", "1e", 0.5, 0.5, 0], ["Y", "1f", 0, 0.5, 0.5], ["Pa", "1g", 0.5, 0, 0.5], ["S", "2m", 0.2265, 0, 0.6845], ["S", "2n", 0.2683, 0.5, 0.3134]], "relaxed_in": "r²SCAN+rVV10", "starting_structure": "a calculated one from the Alexandria database"}, "ground_state": {"method": "r²SCAN+rVV10", "program": "dft", "energy_above_hull_meV_per_atom": 30}, "notes_on_the_results": {"notes": ["By their coarse meshes of k-points, the list's energies can be several meV off.", "Spins are parallel out to 8.16 Å, and opposed in all of the Pa–Pa pairs at 8.39 Å and in all at 9.32 Å. The spins form alternating (001) layers, 8.1 Å apart.", "This is the lowest state found from 11 collinear starts. The list's distances and energies, per Pa, are from rougher runs with fewer k-points, on the structure relaxed from parallel spins. With the full k-points, and relaxed only where that promised a gain, this state lies 5.2 meV per Pa below parallel spins. Relaxing this order promised next to no gain, so its structure is the one to which the parallel start relaxed. The list leaves out further states, from +6.0 up."]}}